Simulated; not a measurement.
{"formula": "Ti2SnO6", "space_group": "P-31m", "property": "Seebeck coefficient against doping and temperature", "of": {"carriers": "electrons"}, "method": {"name": "Boltzmann equation at a constant relaxation time, on r²SCAN's bands with spin–orbit coupling", "program": "The DFT code and BoltzTraP2 26.3.1", "known_error": "In our only tests with gaps over 1 eV in r²SCAN, on three oxides and TiCoSb, whose gaps reach 2.2 eV, it fell short of all 14 measured coefficients, typically by a third."}, "notes": ["BoltzTraP2 interpolated the bands from 131 k-points that symmetry leaves distinct, and misses further points near the edges by about 1 meV.", "Each mass is that of one parabolic band with as many electrons and the same conductivity or Seebeck coefficient.", "The values without an axis are for grains of all orientations side by side.", "While one sign of carrier conducts, the coefficient depends on how the relaxation time changes with energy, and not on its length. The second set of values has scattering in proportion to the density of states, which in doped crystals missed measurements by more, nearly always falling short, and sometimes had the wrong sign.", "The highest power factor is sought among the dopings of 10¹⁷ to 10²¹ per cm³ that give the coefficient the carriers' own sign, and leave the Fermi level within 0.5 eV of the gap.", "Doping only moves the Fermi level in the static crystal's bands, which is crude at 10²¹ per cm³. Phonon drag and polarons are left out, and whether the crystal can be so doped or so heated isn't calculated.", "The remaining notes are on the crystal's structure and ground state.", "The gap in r²SCAN is typically 20 to 30% too narrow, by our tests."], "values": {"net_doping_per_cm3": [1e+18, 1e+19, 1e+20, 1e+21], "seebeck_coefficient_microvolt_per_K": {"300 K": [-538, -341, -159, -46], "600 K": [-632, -434, -242, -92], "900 K": [-691, -493, -299, -132]}, "seebeck_coefficient_with_scattering_by_density_of_states_microvolt_per_K": {"300 K": [-484, -289, -115, -16], "600 K": [-574, -376, -186, -37], "900 K": [-625, -427, -233, -65]}, "seebeck_coefficient_by_axis_microvolt_per_K": {"a": {"300 K": [-537, -340, -157, -45], "600 K": [-630, -432, -240, -91], "900 K": [-690, -492, -297, -131]}, "c": {"300 K": [-541, -344, -162, -49], "600 K": [-637, -440, -248, -96], "900 K": [-696, -498, -303, -133]}}, "conductivity_over_relaxation_time_1e18_per_ohm_m_s": {"300 K": [0.031, 0.31, 3.0, 25], "600 K": [0.029, 0.29, 2.8, 24], "900 K": [0.026, 0.26, 2.6, 22]}, "conductivity_over_relaxation_time_by_axis_1e18_per_ohm_m_s": {"a": {"300 K": [0.035, 0.35, 3.4, 27], "600 K": [0.032, 0.32, 3.1, 26], "900 K": [0.028, 0.28, 2.8, 24]}, "c": {"300 K": [0.024, 0.24, 2.3, 21], "600 K": [0.023, 0.23, 2.2, 20], "900 K": [0.021, 0.21, 2.1, 19]}}, "fermi_level_above_the_conduction_band_bottom_eV": {"300 K": [-0.1, -0.04, 0.04, 0.23], "600 K": [-0.25, -0.13, 0.0, 0.21], "900 K": [-0.43, -0.25, -0.06, 0.18]}, "conductivity_mass_in_electron_masses": {"300 K": [0.91, 0.91, 0.93, 1.1], "600 K": [0.98, 0.99, 1.0, 1.2], "900 K": [1.1, 1.1, 1.1, 1.3]}, "seebeck_mass_in_electron_masses": {"300 K": [1.4, 1.4, 1.4, 1.5], "600 K": [1.5, 1.5, 1.5, 1.6], "900 K": [1.5, 1.5, 1.6, 1.7]}, "highest_power_factor_over_relaxation_time_1e10_W_per_m_K2_s": {"300 K": 7.7, "600 K": 21, "900 K": 38}, "doping_at_that_power_factor_per_cm3": {"300 K": 1e+20, "600 K": 4e+20, "900 K": 1e+21}, "seebeck_coefficient_at_that_power_factor_microvolt_per_K": {"300 K": -135, "600 K": -135, "900 K": -134}, "gap_of_these_bands_eV": 2.4}, "structure": {"cell": {"a": 5.012, "c": 4.449}, "sites": [["Ti", "2c", "1/3", "2/3", 0], ["Sn", "1b", 0, 0, 0.5], ["O", "6k", 0.3435, 0, 0.2356]], "relaxed_in": "r²SCAN", "starting_structure": "a calculated one from the Alexandria database"}, "ground_state": {"method": "r²SCAN", "program": "dft", "energy_above_hull_meV_per_atom": 45, "magnetic_order": "none"}, "notes_on_the_results": {"notes": ["The bands have a gap of 2.40 eV, against a gap of 2.40 eV without spin–orbit coupling.", "Within 0.3 eV of their bottom, the conduction bands have minima at a point near k = (0.33, 0.33, 0.3) (2 valleys). Here k is in the reciprocal axes of the conventional cell. Valleys with a barrier of under 15 meV between them count as one."]}, "run_times": {"this_property": ["r²SCAN+SOC single point with band energies, 2 runs (9 atoms, 5×5×5 k-mesh): 10 s (bands at 70 k-points) and 11 s (bands at 98 k-points) on 16 vCPUs (AMD EPYC).", "r²SCAN+SOC single point with band energies (9 atoms, 5×5×5 k-mesh, bands at 3 k-points): 9 s on 4 vCPUs (AMD EPYC).", "BoltzTraP2, band interpolation and Boltzmann transport (9 atoms, 9 bands, 131 irreducible k-points): 9 s on 4 vCPUs (AMD EPYC).", "BoltzTraP2, band interpolation and search for valleys (9 atoms, 9 bands, 131 irreducible k-points): 4 s on 4 vCPUs (AMD EPYC).", "Together these used 7.1 vCPU-minutes."]}}